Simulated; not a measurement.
{"formula": "CuGaTeSe", "space_group": "Cc", "property": "point defect", "of": {"defect": "Cu vacancy"}, "method": {"name": "r²SCAN+rVV10 supercell at one k-point, searched from several starting structures in PBEsol, corrected for its size, and set against HSE06's band edges", "program": "VASP 6.6.1, with our DFT code for the band edges and the permittivity, and pydefect 0.10.1 for the correction"}, "notes": ["Charges from +1 to −1 were calculated, in a supercell of 48 atoms whose images lie 10.8 Å apart. There, at one mean-value k-point, away from Γ, VASP relaxed six defect structures with PBEsol, and then, with r²SCAN+rVV10, the best at each charge that the defect held. A relaxation stops, often at its first step in the second functional, once it is predicted to gain under 4 meV more in the first or 8 meV in the second, and that gain is counted. One that runs out of steps may have up to 50 meV left. The size correction (after Kumagai and Oba) uses a static permittivity of 12.4 to 13.5 by axis.", "The remaining notes are on the crystal's structure and ground state.", "r²SCAN+rVV10 puts Cu's and Ag's filled d levels too high, so such a compound's gap is typically 0.6 to 1.1 eV too narrow, and can close."], "values": {"host_band_gap_eV": 1.36, "stable_charges": [0, -1], "transition_levels": [{"charges": "0/-1", "above_valence_band_eV": 0.04, "below_conduction_band_eV": 1.32, "kind": "shallow acceptor"}], "formation_energy_with_fermi_level_at_valence_band_top_eV": {"0": 0.42, "-1": 0.45}, "formation_energy_with_fermi_level_in_mid_gap_eV": -0.23, "growth_for_these_energies": {"favours_the_defect": "most", "chemical_potentials_from_elements_at_0_K_eV": {"Cu": -0.26}, "in_equilibrium_with": ["the phases into which the crystal would decompose, in its place", "elemental Te", "solid CuGaSe₂ from the Materials Project", "solid CuGaTe₂ from the Materials Project", "solid Ga₂TeSe₂ from the Materials Project"]}, "opposite_growth": {"chemical_potentials_from_elements_at_0_K_eV": {"Cu": 0.0}, "in_equilibrium_with": ["the phases into which the crystal would decompose, in its place", "elemental Cu"], "adds_to_formation_energy_eV": 0.26}}, "structure": {"cell": {"a": 8.189, "b": 8.187, "c": 7.026, "beta": 125.01}, "sites": [["Cu", "4a", 0, 0.138, 0], ["Ga", "4a", 0.0242, 0.3854, 0.4995], ["Te", "4a", 0.1337, 0.1195, 0.7503], ["Se", "4a", 0.1417, 0.3725, 0.2492]], "relaxed_in": "r²SCAN+rVV10", "starting_structure": "a calculated one from the Open Quantum Materials Database"}, "ground_state": {"method": "r²SCAN+rVV10", "program": "our DFT code", "energy_above_hull_meV_per_atom": 14, "magnetic_order": "none"}, "notes_on_the_results": {"notes": ["Aligned by the mean electrostatic potential, HSE06's valence-band top lies 0.47 eV below r²SCAN+rVV10's, and its conduction-band bottom 0.23 eV above r²SCAN+rVV10's, whose gap is 0.67 eV with the supercell's settings. These values leave out spin–orbit coupling, which narrows the ground state's gap by 0.08 eV. Unless it is said below, a deep level stays put while those edges move, so its depth changes by that edge's shift.", "The level (0/−1) is shallow: no deeper state of its hole was found by a search that began in PBEsol, and a hydrogen-like model with a calculated band mass of 0.41 free-electron masses binds it by roughly 0.035 eV.", "At a charge of −1, its 2 nearest Se (at first 2.40 Å away) move about 0.1 Å inwards, and its 2 nearest Te (at first 2.55 Å away) move about 0.15 Å inwards.", "These energies put the crystal 14 meV per atom above its competing phases of other formulas, which is within the functional's error, so it is taken as level with them, which narrows the chemical potentials' range or fixes them.", "With the Fermi level less than 0.91 eV below the conduction-band bottom its energy is below zero, so it would form until it had pushed the Fermi level back."], "on_the_method": {"known_error": "This sort of defect wasn't checked systematically, but donors' levels deeper than 0.1 eV were 0.4 eV from measured ones on average, and anion vacancies' 0.6 eV; formation energies were 0.5 eV off for Schottky and Frenkel pairs, nearly all in halides, and a like calculation of neutral oxygen vacancies was 0.8 eV off."}}, "run_times": {"this_property": ["Our DFT code, r²SCAN single point, 2 runs (8 atoms): 7 s (60 k-points) and 16 s (200 k-points) on 4 vCPUs (AMD EPYC).", "Our DFT code, r²SCAN single point with band energies (8 atoms, 128 k-points, bands at 172 k-points): 19 s on 16 vCPUs (AMD EPYC).", "Our DFT code, r²SCAN single point with band energies (8 atoms, 128 k-points, bands at 5 k-points): 12 s on 4 vCPUs (AMD EPYC).", "Our DFT code, HSE06 single point with band energies (8 atoms, 75 k-points, bands at 2 k-points): 2.0 min on 16 vCPUs (AMD EPYC).", "Our DFT code, r²SCAN single point with band energies (8 atoms, 100 k-points, bands at 4 k-points): 14 s on 4 vCPUs (AMD EPYC).", "Our DFT code, r²SCAN DFPT Γ-point phonons, permittivity and Born charges with their ground state (8 atoms, 200 k-points, further k-points of its own for the field's response): 4.8 min on 16 vCPUs (AMD EPYC).", "pydefect, finite-size charge corrections, 5 runs: 2 to 3 s each on 4 vCPUs, summing to 12 s.", "Its runs, timed or not, include those on the perfect crystal, and any on an element, but not those behind its hull of competing phases."]}}